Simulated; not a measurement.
{"formula": "BiAsO4", "space_group": "I4_1/a", "property": "surface energy and band edges", "of": {"face": "(1 1 0)", "termination": "2 O, with BiAs at 0.40 Å beneath it as cut"}, "method": {"name": "r²SCAN on a slab, with HSE06 for the band edges that are marked so", "program": "dft", "known_error": "In our tests on ten faces, ionisation energies were on average 0.4 eV off in HSE06 and 0.8 in r²SCAN, and up to 1.1 and 1.7 too low (MgO), and seven faces' affinities 0.3 and 0.4 eV off on average, and up to 0.9 and 1.2; the surface energy is untested."}, "notes": ["The band edges are the crystal's own, and leave out the face's states in the gap.", "The cut breaks 9.5 Bi–O (2.42 to 2.51 Å) and 4.7 As–O (1.70 Å) bonds per nm², for the two new faces together.", "The slab is bare and stoichiometric. A learned potential (PET-OMat) chose its cut and starting positions, from which r²SCAN relaxed it, with its middle held. A reconstruction may have been missed.", "The remaining notes are on the crystal's structure and ground state.", "With spin–orbit coupling a gap in r²SCAN is usually too narrow, so it needn't be nearer the real one than the gap without."], "structure": {"origin_choice": 2, "cell": {"a": 5.096, "c": 11.702}, "sites": [["Bi", "4a", 0, 0.25, 0.125], ["As", "4b", 0, 0.25, 0.625], ["O", "16f", 0.14, 0.0044, 0.7023]], "relaxed_in": "r²SCAN", "starting_structure": "a calculated one from the Materials Project", "slab": {"atoms": 60, "thickness_A": 18.0, "surface_cell": {"a": 6.87, "b": 6.87, "gamma": 116.7}}}, "values": {"surface_energy_J_per_m2": 0.9, "ionisation_energy_eV": 7.46, "electron_affinity_eV": 3.91, "ionisation_energy_hse06_eV": 8.06, "electron_affinity_hse06_eV": 3.68, "gap_at_face_eV": 3.19, "filled_surface_states_above_valence_top_eV": 0.36, "tensile_surface_stress_averaged_over_directions_N_per_m": -1.6, "outer_atoms_move_out_from_slab_middle_A": {"O": {"least": -0.15, "greatest": 0.29}}}, "ground_state": {"method": "r²SCAN", "program": "dft", "energy_above_hull_meV_per_atom": 0, "magnetic_order": "none"}, "notes_on_the_results": {"notes": ["Relaxing forms new As–O bonds of 1.85 Å in place of severed ones.", "The values leave out spin–orbit coupling, which takes the crystal's gap from 3.55 to 3.05 eV, and can move both band edges.", "The remaining notes are on the crystal's structure and ground state.", "Without spin–orbit coupling, a wide gap in r²SCAN of an oxide of Bi is typically within about 10% of the measured edge of absorption."]}, "run_times": {"this_property": ["The learned potential PET-OMat, first guess at the structure, which DFT may not use (12 atoms): 11 s on 4 vCPUs (Intel Xeon).", "The learned potential PET-OMat, screening and relaxations of candidate slabs, 3 runs (at most 128 atoms): from 66 s (1 face) to 17 min (13 faces) on 16 vCPUs, summing to 19 min.", "r²SCAN relaxation in a fixed cell (24 atoms, 16 k-points, cell with vacuum, 5 steps): 21 s on 4 vCPUs (Intel Xeon 6975P-C).", "r²SCAN relaxation in a fixed cell, 5 runs (cell with vacuum): from 19 s (36 atoms, 12 k-points, 6 steps) to 39 s (60 atoms, 9 k-points, 8 steps) on 16 vCPUs (AMD EPYC), summing to 2.4 min.", "r²SCAN single point, 8 runs: from 8 s (12 atoms, 63 k-points) to 32 s (36 atoms, 16 k-points, cell with vacuum) on 4 vCPUs, summing to 2.3 min.", "r²SCAN single point, 4 runs (cell with vacuum): from 16 s (60 atoms, 9 k-points) to 21 s (36 atoms, 9 k-points) on 16 vCPUs, summing to 75 s.", "r²SCAN single point with band energies, 3 runs (cell with vacuum): from 28 s (36 atoms, 16 k-points, bands at 38 k-points) to 44 s (60 atoms, 12 k-points, bands at 29 k-points) on 16 vCPUs (AMD EPYC), summing to 1.8 min.", "r²SCAN single point with band energies, 2 runs (12 atoms, bands at 1 k-point): 6 s (32 k-points) and 7 s (4×4×4 k-mesh) on 4 vCPUs (AMD EPYC).", "HSE06 single point with band energies (12 atoms, 32 k-points, bands at 3 k-points): 12 s on 16 vCPUs (AMD EPYC).", "HSE06 single point, 3 runs (cell with vacuum): from 21 s (24 atoms, 9 k-points) to 44 s (36 atoms, 6 k-points) on 16 vCPUs, summing to 97 s.", "Together these used 7.3 vCPU-hours.", "These runs were for 3 cuts of its faces together."]}}